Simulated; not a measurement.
{"property": "XPS core-level shifts at a defect", "host": "zinc-blende GaAs", "formula": "GaAs", "space_group": "F-43m", "defect": "Mg on a site of Ga next to Te on a site of As", "symbol": "Mg_Ga–Te_As(0)", "charge": 0, "series": ["Core-level shifts of Mg in zinc-blende GaAs", "Core-level shifts of Te in zinc-blende GaAs", "Core-level shifts of the host's atoms around a guest on a site of Ga next to Te on a site of As in zinc-blende GaAs"], "method": "Every value is calculated by DFT, and not measured, in the plane-wave PAW program VASP 6.6.1. The cell has 216 sites, on a lattice from r²SCAN in our DFT code, with one mean-value k-point, a cutoff of 410 eV, a finer grid for the density than usual and the PAW files As_GW, Ga_GW, Mg_GW and Te_GW. The start is the lowest state of this charge in an earlier search of many sites, shapes and spins, in r²SCAN and HSE06. Its relaxation is in the meta-GGA r²SCAN, as a closed shell. That state's bonds, charges and core levels are used to choose at most three atoms, within 5.5 Å of the defect. On that structure, r²SCAN, the screened hybrid HSE06 and the GGA PBEsol give each one's binding energy as the difference of two total energies (ΔSCF), without and with a whole core hole. Its electron leaves the cell, the valence electrons relax, and the atoms and the other core electrons are held. The hole has no spin, and there is no spin–orbit coupling. Such an energy holds a constant of the PAW file, so only its shift is given, from a reference in the same supercell. Our own code aligns each cell with the perfect one by its far atoms' core levels, and takes out the potential of a charged defect's images, as Kumagai and Oba's point charges (Phys. Rev. B 89, 195205) in the crystal's calculated static permittivity. Bader charges are from critic2, with the smooth valence density summed in the whole density's basins, so they can differ from all-electron ones. The warm-ups start from neutral atoms' density, which in a charged cell draws a harmless warning from VASP's mixer (BRMIX).", "definitions": "A positive shift is to a higher binding energy. It's that between two peaks of one sample, with one Fermi level, in the limit of few defects. A defect that moves the Fermi level also moves all the peaks together, which isn't counted. A charged defect's own potential is counted, with no screening by free carriers or by a nearby defect of the other sign. The initial-state part is from the Kohn–Sham core level in the ground state, and the screening part is the rest, which is negative where the electrons screen the hole better than at the reference. The final state is the one that an SCF with a closed shell reached, and there are no satellites, widths or intensities. Few atoms lie beside a dilute defect, so a shift doesn't show that its peak could be seen. A small v is a vacancy.", "lab_check": "This method missed its lab check, whose mark was a mean miss of 25%. On 36 shifts of a host's atom with one or two known bonds changed, r²SCAN's mean miss was 0.63 eV, or 56% of the measured shifts' mean size (59% in HSE06 and 52% in PBEsol). Of the 34 that were measured at 0.3 eV or more, it gave 33 the right sign and 1 almost no shift, but it gave the smaller shift of Si–H in silicon the wrong sign. All are lines of O, C, Si, Ge or As, so no metal's line was checked, and none was measured at a lone defect in a bulk crystal. They are of the same bond at a surface, at an interface or in a film, where its strain, screening and charge differ. Our shift was too large in 13 of the 14 where our defect was charged (mostly O–H), and too small in 15 of the 22 where it was neutral. On 6 shifts between two forms of a guest, mostly in heavily doped or implanted samples, r²SCAN's mean miss was 2.55 eV (89%), with every sign right. Most of that miss is from two shifts in SiO₂ between forms of opposite charge, which it made about 2.5 times too large.", "known_error": "In our tests in r²SCAN, a cell about twice as large moved 35 shifts at 16 charged defects by a mean 0.02 eV (1.5% of their mean size) and at most 0.08, and 12 shifts at 6 neutral ones by a mean 0.04 eV (6%) and at most 0.15, at a deep defect in silicon. A cutoff of 600 eV with harder PAW files for the light elements moved 20 shifts by a mean 0.01 eV (0.7%). Like atoms' core levels in the perfect cells differ by up to 0.04 eV, and mostly by under 0.01, so a shift of under 0.1 eV means little. Searching 61 defects again, with three times the random moves, found a lower state at 7 of their 183 stable charges (4%).", "notes": ["With one k-point, atoms that should be alike beside a deep defect in silicon can differ in their places and shifts, and the most shifted of them is the one given. This host's narrow gap probably gives it the same error.", "In our test on one pair of gas molecules, the frozen core of this PAW file for Mg made the Mg 2p shift 13% larger than all-electron ΔSCF's in PySCF.", "This PAW file for As freezes the shallow 3d shell that holds the hole, which can put its shifts off, above all beside O or F. "], "lines": [{"line": "Mg 2p", "atom": "Mg1", "which": "the defect's own Mg", "neighbours_in_r²SCAN": "3 As at 2.51 Å and 1 Te at 2.75 Å", "Bader_charge_in_r²SCAN_e": 1.53, "against": "the line of Mg_Ga(-1) in the same crystal", "shift_eV": {"r²SCAN": 0.48, "HSE06": 0.49, "PBEsol": 0.44}, "agreement_between_methods": "The three methods agree on the sign. They span 0.05 eV, or 11% of their mean size.", "parts_in_r²SCAN_eV": {"initial_state": 0.47, "screening": 0.01}, "alignment_and_images_included_in_r²SCAN_eV": 0.21, "reference_sites_in_r²SCAN": [{"neighbours": "4 As at 2.54 Å", "Bader_charge_e": 1.53}]}, {"line": "Te 3d", "atom": "Te2", "which": "the defect's own Te", "neighbours_in_r²SCAN": "3 Ga at 2.65 Å and 1 Mg at 2.75 Å", "Bader_charge_in_r²SCAN_e": -0.69, "against": "the line of Te_As(+1) in the same crystal", "shift_eV": {"r²SCAN": -0.47, "HSE06": -0.48, "PBEsol": -0.44}, "agreement_between_methods": "The three methods agree on the sign. They span 0.04 eV, or 9% of their mean size.", "parts_in_r²SCAN_eV": {"initial_state": -0.57, "screening": 0.1}, "alignment_and_images_included_in_r²SCAN_eV": -0.18, "reference_sites_in_r²SCAN": [{"neighbours": "4 Ga at 2.68 Å", "Bader_charge_e": -0.49}]}, {"line": "As 3d", "atom": "As3", "which": "the As whose bonds the defect changes most, or one of several such, which is on or near a site of its own, 2.5 Å from the nearest part of the defect", "neighbours_in_r²SCAN": "3 Ga at 2.42 to 2.43 Å and 1 Mg at 2.51 Å", "Bader_charge_in_r²SCAN_e": -0.95, "against": "the line of As in the perfect crystal", "shift_eV": {"r²SCAN": -0.44, "HSE06": -0.44, "PBEsol": -0.4}, "agreement_between_methods": "The three methods agree on the sign. They span 0.04 eV, or 9% of their mean size.", "parts_in_r²SCAN_eV": {"initial_state": -0.53, "screening": 0.09}, "alignment_and_images_included_in_r²SCAN_eV": 0.03, "reference_sites_in_r²SCAN": [{"neighbours": "4 Ga at 2.45 Å", "Bader_charge_e": -0.67}]}], "structure_in_r²SCAN": {"shape": "One Mg lies on a 4-fold site of Ga, with 3 As at 2.51 Å and 1 Te at 2.75 Å. One Te lies on a 4-fold site of As, with 3 Ga at 2.65 Å and 1 Mg at 2.75 Å. Those two atoms are 2.75 Å apart.", "largest_force_eV_per_Å": 0.02, "triplet_above_the_closed_shell_at_this_structure_and_k_point_eV": 1.54, "nearest_and_most_shifted_atoms": {"columns": "atom, x, y and z (Å from the defect's middle), Bader charge (e), and initial-state shift (eV; As 3d, Ga 2p, Mg 2p and Te 3d) from its own site in the perfect crystal, or for one of the defect's own atoms from its reference. The initial-state shifts of Ga are rough here, with the d shell frozen, which has moved them by up to 0.6 eV, or more than their size", "rows": ["Mg1 0.793 -0.792 0.792 +1.53 +0.47", "Te2 -0.793 0.793 -0.792 -0.69 -0.57", "As3 2.155 -2.155 -0.820 -0.95 -0.53", "As4 -0.820 -2.155 2.155 -0.95 -0.53", "As5 2.155 0.821 2.155 -0.95 -0.53", "Ga6 -2.295 -0.792 -2.294 +0.65 +0.23", "Ga7 0.792 2.295 -2.294 +0.65 +0.23", "Ga8 -2.295 2.295 0.792 +0.65 +0.23", "Ga9 3.525 -3.525 0.639 +0.67 -0.11", "Ga10 3.525 -0.638 3.525 +0.67 -0.11", "Ga11 0.639 -3.525 3.525 +0.67 -0.11", "As12 -3.620 0.754 -3.620 -0.66 +0.10", "As13 -3.620 3.620 -0.754 -0.66 +0.10", "As14 -0.753 3.620 -3.620 -0.66 +0.10", "Ga15 0.705 -3.539 -2.170 +0.67 -0.07", "Ga16 3.540 -0.704 -2.171 +0.67 -0.07"]}, "references": {"Mg_Ga(-1)": "One Mg lies on a 4-fold site of Ga, with 4 As at 2.54 Å.", "Te_As(+1)": "One Te lies on a 4-fold site of As, with 4 Ga at 2.68 Å."}, "primitive_cell_Å": ["2.8340 -2.8341 0.0000", "-2.8340 0.0000 -2.8340", "2.8340 2.8341 0.0000"], "supercell_matrix": [[3, 6, 3], [3, 0, 3], [3, 0, -3]], "nearest_image_Å": 17}, "run_times": ["r²SCAN relaxation in VASP, with core levels and a triplet's single point, 3 runs (216 atoms): 887 to 1,041 s each on 16 vCPUs (AMD EPYC, Intel Xeon).", "r²SCAN relaxation of the perfect cell in VASP, with core levels (216 atoms): 655 s on 16 vCPUs (AMD EPYC).", "r²SCAN single point in VASP, and its Bader charges in critic2, 4 runs (216 atoms): 630 to 1,070 s each on 16 vCPUs (AMD EPYC, Intel Xeon).", "r²SCAN single points without a core hole and with each, in VASP, from a semilocal warm-up, 4 runs (216 atoms): 1,233 to 1,416 s each on 16 vCPUs (AMD EPYC, Intel Xeon).", "HSE06 single point without a core hole, in VASP, from a semilocal warm-up, 4 runs (216 atoms): 1,531 to 2,349 s each on 16 vCPUs (AMD EPYC, Intel Xeon).", "HSE06 single point with a core hole, in VASP, from a semilocal warm-up, 6 runs (216 atoms): 1,789 to 2,286 s each on 16 vCPUs (AMD EPYC, Intel Xeon).", "PBEsol single points without a core hole and with each, in VASP, from a semilocal warm-up, 4 runs (216 atoms): 411 to 908 s each on 16 vCPUs (AMD EPYC).", "PBEsol single point without a core hole, in VASP, from a semilocal warm-up (216 atoms): 140 s on 16 vCPUs (Intel Xeon)."]}